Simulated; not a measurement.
{"formula": "C8H8ClCuN2", "space_group": "P-1", "property": "spin–orbit splittings at the band edges", "method": {"name": "r²SCAN with spin–orbit coupling", "program": "dft", "known_error": "In our tests on 11 semiconductors with no atom heavier than tellurium, r²SCAN's split-off energies were typically 5% under the measured ones (in Carrier and Wei, arXiv:cond-mat/0403409), while its gaps are usually too narrow, and its spin splittings have had only one test against measurement (Sakano et al., arXiv:1205.3005)."}, "notes": ["The bands, and so the gap, were made self-consistent with spin–orbit coupling, with no atom moved.", "The crystal has an inversion, which with time reversal keeps every level twofold, so no band's spins are split.", "Coordinates of k are in the reciprocal axes of the conventional cell.", "The remaining notes are on the crystal's structure and ground state.", "r²SCAN binds monovalent Cu in halides too weakly against divalent Cu and the metal, by 0.3 to 0.5 eV for each Cu atom in our tests against measurement. So it makes the real CuCl, CuBr and CuI unstable, and halides with less Cu too stable.", "r²SCAN+rVV10 puts Cu's and Ag's filled d levels too high, so such a compound's gap is typically 0.6 to 1.1 eV too narrow, and can close."], "values": {"r²SCAN_gap_without_the_coupling_eV": 3.08, "r²SCAN_gap_with_the_coupling_eV": 3.06, "valence_top_at": "near k = (0.42, 0.42, −0.42)", "conduction_bottom_at": "near k = (−0.58, 0.25, 0.08)", "valence_spin_splitting_meV": 0, "valence_spin_splitting_coefficient_α_eV_Å": 0, "conduction_spin_splitting_meV": 0, "conduction_spin_splitting_coefficient_α_eV_Å": 0}, "structure": {"cell": {"a": 6.979, "b": 7.355, "c": 9.464, "alpha": 113.62, "beta": 97.05, "gamma": 102.53}, "sites": [["N", "2i", 0.1234, 0.2431, 0.9916], ["N", "2i", 0.2061, 0.4817, 0.9058], ["H", "2i", 0.0664, 0.0543, 0.6374], ["H", "2i", 0.0832, 0.7751, 0.3528], ["H", "2i", 0.1517, 0.9703, 0.287], ["H", "2i", 0.2067, 0.5516, 0.8314], ["H", "2i", 0.291, 0.3476, 0.315], ["H", "2i", 0.3857, 0.0358, 0.6039], ["H", "2i", 0.4809, 0.8868, 0.1174], ["H", "2i", 0.479, 0.2997, 0.5055], ["Cu", "1a", 0, 0, 0], ["Cu", "1g", 0, 0.5, 0.5], ["C", "2i", 0.0254, 0.8592, 0.2932], ["C", "2i", 0.0982, 0.286, 0.8676], ["C", "2i", 0.256, 0.4213, 0.1163], ["C", "2i", 0.3091, 0.5735, 0.0623], ["C", "2i", 0.3329, 0.4638, 0.2725], ["C", "2i", 0.4395, 0.7703, 0.1598], ["C", "2i", 0.4626, 0.6609, 0.3711], ["C", "2i", 0.4852, 0.1889, 0.6843], ["Cl", "2i", 0.1965, 0.7426, 0.7069]], "relaxed_in": "r²SCAN+rVV10", "starting_structure": "a measured one from the Crystallography Open Database"}, "ground_state": {"method": "r²SCAN+rVV10", "program": "dft", "energy_above_hull_meV_per_atom": 170, "magnetic_order": "none"}, "notes_on_the_results": {"notes": ["Without the coupling, neither edge is a threefold level that lies clear of the other bands, so no split-off energy is given.", "The remaining notes are on the crystal's structure and ground state.", "Its volume ends 7% smaller than in the measured structure from which it began. The calculation leaves out thermal and zero-point expansion."]}, "run_times": {"this_property": ["r²SCAN single point, 2 runs (40 atoms): 7 s (24 k-points) and 16 s (100 k-points) on 16 vCPUs (AMD EPYC).", "r²SCAN single point with band energies, 3 runs (40 atoms, 24 k-points): from 9 s (bands at 15 k-points) to 17 s (bands at 82 k-points) on 16 vCPUs (AMD EPYC), summing to 42 s.", "r²SCAN+SOC single point with band energies (40 atoms, 24 k-points, with a search for the band edges over many further k-points): 27 s on 16 vCPUs (AMD EPYC).", "Together these used 25 vCPU-minutes."]}}